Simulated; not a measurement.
{"material": "amorphous SiO₂", "defect": "Be in place of Si", "method": "These results are calculated by density functional theory, in the hybrid HSE06 unless a key names another functional. The film is modelled by 6 periodic cells, with no surface, which were chosen from 12 for a low energy, a wide gap and few dangling bonds. First the learned potential PET-MAD-S 1.6 quenched them from the melt at about 80 K/ps, with springs to keep hot anions from pairing. r²SCAN then aged each by keeping whichever of over 100 local disturbances lowered it, and r²SCAN+rVV10 relaxed it to zero stress. Plain r²SCAN then relaxed its atoms once more. Each site is a random Si atom of a cell. The film only relaxes about the defect, and isn't melted or annealed with it, so an impurity that was there during growth may be bonded otherwise. Our plane-wave PAW DFT code relaxed each charge at fixed volume and spin, first in r²SCAN (500 eV) from distorted starts and from the neighbouring charges' structures, and then in HSE06 (450 eV) from the best of those, at the k-point (¼, ¼, ¼), with Γ too for the band edges. Spin–orbit coupling and zero-point motion are left out. Charged cells have Kumagai and Oba's correction, and vertical levels that of Gake et al., both in our own code, with the film's dielectric constants from perturbation theory in r²SCAN, at Γ in one to three of its cells.", "known_error": "In our tests, mostly on vacancies, H and main-group guests in oxides and nitrides, a site's thermodynamic level in HSE06 moved by 0.05 eV in VASP at the same structures (root mean square), by 0.2 in a cell four times as large, and by 0.2 with 60% more starts, which moved a mean of six sites by 0.1. Most hardly moved, and a few by 1 eV or more. Those starts moved HSE06's vertical levels by 0.4 eV, and formation energies in both HSE06 and r²SCAN by 0.2, apart from two sites in Si₃N₄. Where we compared them, HSE06's gaps of such cells lay from about 1.5 eV under measured ones (SiO₂ and AlN) to about 1 over (Nb₂O₅), so whether a level near an edge is in a real film's gap isn't settled.", "check_against_measurements": "In HSE06, eleven vertical levels in amorphous oxides were 0.9 eV from measured absorption, photoemission and detrapping energies (root mean square), which misses our bar of 0.6, though an absorption also has the attraction that these leave out. The error in a change was 1.2 eV, against 2.1 for predicting none. HSE06's thermodynamic levels in two silicate glasses failed against redox potentials in melts: under 80% of pairs were in order, and changes were worse than predicting none. A melt compensates each charge and these cells don't, and the errors follow the defect's charge, by about 1 eV for each unit.", "warnings": ["Some of these results are doubtful; see the notes after them."], "definitions": "A level is the Fermi level at which two relaxed charges are equal in energy, whatever barrier lies between them. A vertical level keeps the atoms of its first charge, and has no attraction between electron and hole. Each method's edges are its own highest filled and lowest empty levels of the same cell with nothing added. They can be tail states, and they and the film's own traps can lie on the miscoordinated atoms that a fast quench leaves. U is the level at which a charge gains an electron less that at which it loses one. It is given only at sites where every carrier is on or beside the defect, and the spin on the Be changes in both steps with no bond between anions made or broken, so its mean needn't be the difference of the mean levels. A carrier counts as spread if under about half of it lies in a sphere of 15 atoms' volume. So small a cell can't hold a shallow, hydrogen-like state. A state with no unpaired electron is spin-restricted. Each method has its own state of each charge, which is the lowest that it found, except that one with a spread carrier has to be 0.7 eV lower to count, and one with a carrier trapped elsewhere 0.5 eV. Charges that weren't tried can be lower, as the film itself can trap further carriers. A bond is any contact within 0.45 Å of the covalent radii's sum that no third atom bridges at over 80°. Formation energies have the Fermi level at the method's own valence edge, and exchange atoms with hcp Be and Si. They leave out what the glass itself gained, where undoing the defect shows a gain. If the Be held all the change, its formal valence would be the charge plus 4. An atom's spin or share is that in its Voronoi cell.", "charges_tried": ["0", "−1", "−2"], "site": "5 of 6", "place_angstrom": [5.0, 4.93, 3.92], "bonds_of_the_Si_that_was_there_in_r2scan": "O at 1.61, O at 1.62, O at 1.62, O at 1.63 Å", "the_host_cells_atoms_by_number_of_bonds_in_r2scan": {"O": {"2": 72}, "Si": {"4": 36}}, "structure_before_relaxing_made_from_the_r2scan_host": {"lattice_angstrom": [[11.877, -0.06, -0.297], [-0.068, 11.385, -0.465], [-0.317, -0.476, 11.243]], "positions_angstrom": {"O1": [5.76, 6.25, 10.24], "O2": [6.48, -0.36, 7.38], "O3": [9.84, 4.15, 0.96], "O4": [4.8, 6.81, 7.69], "O5": [5.25, 3.54, -0.12], "O6": [11.4, 9.49, 7.95], "O7": [1.22, 1.02, 10.57], "O8": [0.94, 4.47, 8.99], "O9": [3.06, 2.71, 9.34], "O10": [4.76, 6.53, 3.7], "O11": [6.75, 5.13, 1.15], "O12": [8.39, 1.08, 6.36], "O13": [3.46, 5.29, 9.33], "O14": [11.2, 0.19, 5.59], "O15": [4.84, 10.05, 8.8], "O16": [8.43, 9.53, -0.23], "O17": [0.31, 7.93, 6.27], "O18": [10.52, 5.15, 7.31], "O19": [1.69, 4.62, 3.09], "O20": [1.73, 10.85, 5.32], "O21": [11.64, 9.66, 3.37], "O22": [7.74, 4.56, 10.16], "O23": [7.79, 10.16, 4.8], "O24": [3.38, 1.71, 6.04], "O25": [1.14, 8.69, 1.66], "O26": [3.09, -0.08, 7.99], "O27": [7.16, 10.96, 9.42], "O28": [11.54, 10.78, 1.01], "O29": [11.13, 3.67, 3.34], "O30": [5.88, 9.14, 3.41], "O31": [1.48, 3.14, 5.09], "O32": [8.21, 7.13, 0.59], "O33": [2.55, 6.49, 1.58], "O34": [5.38, 1.32, 9.15], "O35": [4.0, 4.14, 4.92], "O36": [0.9, 0.68, 3.74], "O37": [10.39, 8.42, 1.27], "O38": [9.08, 2.22, 2.79], "O39": [0.43, 2.06, 1.6], "O40": [10.5, 5.2, 9.89], "O41": [5.85, 4.47, 8.34], "O42": [8.43, 3.48, 5.41], "O43": [0.14, 6.98, 8.76], "O44": [8.76, 6.06, 5.4], "O45": [2.18, 11.55, 1.0], "O46": [9.72, 10.61, 9.69], "O47": [0.37, 5.49, 5.24], "O48": [2.37, 10.06, 9.78], "O49": [11.27, 2.87, 10.47], "O50": [2.61, 6.65, 6.09], "O51": [4.87, 4.12, 2.52], "O52": [2.78, 4.05, 7.15], "O53": [8.74, 4.79, 3.16], "O54": [9.83, 7.63, 7.18], "O55": [2.08, 3.88, 0.6], "O56": [8.58, 0.67, 0.89], "O57": [3.46, 8.61, 2.96], "O58": [8.94, 10.24, 7.17], "O59": [8.21, 9.15, 2.38], "O60": [2.93, 8.65, 7.65], "O61": [7.23, 0.16, 3.11], "O62": [4.5, 8.36, 5.51], "O63": [6.49, 4.88, 4.53], "O64": [12.04, 5.45, 0.88], "O65": [10.86, 0.6, 8.24], "O66": [10.53, 2.55, 6.63], "O67": [8.22, 3.13, 7.99], "O68": [8.02, 5.79, 7.86], "O69": [1.38, 7.4, 3.87], "O70": [1.12, 1.52, 7.31], "O71": [4.06, 1.26, -0.15], "O72": [6.72, 2.42, 1.75], "Si73": [2.38, 0.64, 6.76], "Si74": [1.17, 6.89, 5.38], "Si75": [8.08, 4.83, 4.62], "Si76": [8.91, 2.57, 6.63], "Si77": [0.38, 11.02, 4.43], "Si78": [1.68, 5.13, 1.58], "Si79": [2.34, -0.01, 11.17], "Si80": [4.96, 5.73, 8.9], "Si81": [11.41, 1.22, 6.86], "Si82": [0.97, 2.71, 0.21], "Si83": [2.16, 7.78, 2.51], "Si84": [0.64, 4.23, 4.26], "Si85": [2.52, 4.12, 8.73], "Si86": [3.27, 9.99, 8.44], "Si87": [7.87, 1.35, 2.16], "Si88": [11.62, 9.34, 1.76], "Si89": [11.41, 7.98, 7.39], "Si90": [5.91, 3.77, 1.33], "Si91": [10.19, 10.55, 8.15], "Si92": [8.62, 11.03, -0.79], "Si93": [7.47, 4.44, 8.57], "Si94": [5.99, -0.18, 8.91], "Si95": [4.7, 8.15, 3.91], "Si96": [9.28, 6.15, 6.92], "Si97": [3.75, 7.59, 6.74], "Si98": [-0.37, 5.43, 8.9], "Si99": [9.73, 3.69, 2.53], "Si100": [0.83, 0.6, 2.14], "Si101": [4.27, 1.99, 10.14], "Si102": [7.25, 6.03, -0.09], "Si103": [7.87, 10.96, 6.2], "Si104": [8.8, 8.56, 1.0], "Si105": [10.65, 4.21, 11.17], "Si106": [7.23, 10.04, 3.3], "Si107": [2.95, 3.27, 5.77], "Be108": [5.0, 4.93, 3.92]}}, "gap_in_hse06_ev": 7.45, "gap_in_r2scan_ev": 6.3, "levels": [{"charges": "0/−1", "above_valence_edge_in_hse06_ev": 3.13, "below_conduction_edge_in_hse06_ev": 4.32, "above_valence_edge_in_r2scan_ev": 1.75, "notes_on_hse06": ["Here the spin changes on the atoms beside the Be, and hardly on the Be itself."]}, {"charges": "−1/−2", "above_valence_edge_in_hse06_ev": 3.77, "below_conduction_edge_in_hse06_ev": 3.68, "above_valence_edge_in_r2scan_ev": 3.23, "notes_on_hse06": ["Here the spin changes on the atoms beside the Be, and hardly on the Be itself."]}], "vertical_levels": [{"from_charge": "0", "to_charge": "−1", "above_valence_edge_in_hse06_ev": 7.62, "below_conduction_edge_in_hse06_ev": -0.17, "notes_on_hse06": ["Here it lies within the conduction band."]}, {"from_charge": "−1", "to_charge": "0", "above_valence_edge_in_hse06_ev": 1.2, "below_conduction_edge_in_hse06_ev": 6.25}, {"from_charge": "−1", "to_charge": "−2", "above_valence_edge_in_hse06_ev": 6.02, "below_conduction_edge_in_hse06_ev": 1.43}, {"from_charge": "−2", "to_charge": "−1", "above_valence_edge_in_hse06_ev": 2.68, "below_conduction_edge_in_hse06_ev": 4.77}], "states_in_hse06": [{"charge": "0", "unpaired_electrons": 0, "carriers": "on or beside the defect", "lowest_of_the_charges_tried_at_fermi_levels": "below 3.13 eV", "formation_energy_in_r2scan_ev": 5.8, "bonds_of_the_added_Be": "O at 1.45, O at 1.46, O at 1.90 Å", "new_bonds_between_anions": ["O10–O63 at 1.46 Å"], "other_minima": [{"uncorrected_energy_over_this_in_hse06_ev": 0.83, "unpaired_electrons": 2}], "unpaired_electrons_tried_in_either_method": [0, 2], "starts": {"HSE06": 3, "r²SCAN": 21}, "largest_force_ev_per_angstrom": 0.032, "relaxed_positions_of_atoms_that_moved_over_0.15_angstrom": {"O4": [4.85, 6.88, 7.82], "O6": [11.4, 9.61, 7.81], "O10": [6.23, 6.75, 3.63], "O12": [8.13, 1.19, 6.29], "O14": [11.07, 0.25, 5.44], "O16": [8.63, 9.52, -0.24], "O20": [1.57, 10.79, 5.44], "O24": [3.25, 1.6, 6.14], "O25": [1.35, 8.62, 1.8], "O26": [2.88, -0.04, 8.12], "O28": [11.67, 10.61, 1.0], "O29": [11.06, 3.81, 3.39], "O30": [5.94, 9.33, 3.33], "O33": [2.61, 6.33, 1.57], "O35": [4.07, 3.88, 5.01], "O37": [10.51, 8.3, 1.3], "O39": [0.36, 1.92, 1.61], "O42": [7.91, 3.66, 5.42], "O51": [4.94, 3.9, 2.5], "O55": [2.03, 3.73, 0.63], "O56": [8.76, 0.66, 0.87], "O57": [3.83, 8.03, 3.0], "O59": [8.34, 9.22, 2.36], "O60": [3.05, 8.74, 7.48], "O62": [4.79, 8.09, 5.49], "O63": [6.26, 5.52, 4.4], "O65": [10.66, 0.75, 8.07], "O66": [10.28, 2.61, 6.33], "O69": [1.53, 7.34, 3.94], "O70": [0.91, 1.57, 7.25], "O72": [6.82, 2.37, 1.5], "Si73": [2.18, 0.63, 6.85], "Si75": [7.93, 5.05, 4.6], "Si76": [8.65, 2.68, 6.5], "Si81": [11.21, 1.32, 6.67], "Si83": [2.34, 7.59, 2.57], "Si88": [11.75, 9.2, 1.8], "Si91": [10.16, 10.65, 8.03], "Si95": [5.15, 8.05, 3.92], "Si106": [7.34, 10.14, 3.23], "Be108": [4.91, 4.28, 3.91]}}, {"charge": "−1", "unpaired_electrons": 1, "carriers": "on or beside the defect", "lowest_of_the_charges_tried_at_fermi_levels": "above 3.13 eV and below 3.77 eV", "formation_energy_in_r2scan_ev": 7.54, "correction_included_in_hse06_ev": 0.56, "bonds_of_the_added_Be": "O at 1.52, O at 1.53, O at 1.57 Å", "atoms_with_most_spin": [{"atom": "O35", "spin": 0.92, "from_the_added_atom_angstrom": 2.7, "bonds": "Si at 1.65 Å"}], "other_minima": [{"uncorrected_energy_over_this_in_hse06_ev": -0.39, "unpaired_electrons": 1, "carriers": "some trapped elsewhere in the film"}], "unpaired_electrons_tried_in_either_method": [1], "starts": {"HSE06": 3, "r²SCAN": 14}, "largest_force_ev_per_angstrom": 0.035, "relaxed_positions_of_atoms_that_moved_over_0.15_angstrom": {"O7": [1.28, 0.94, 10.72], "O10": [5.06, 6.97, 3.32], "O13": [3.48, 5.29, 9.18], "O16": [8.22, 9.66, -0.21], "O20": [1.49, 10.61, 5.5], "O21": [11.47, 9.61, 3.39], "O24": [3.2, 1.4, 6.08], "O25": [0.96, 8.57, 1.7], "O26": [2.9, -0.19, 8.15], "O27": [7.13, 11.11, 9.36], "O30": [5.6, 9.66, 3.4], "O31": [1.37, 2.96, 5.09], "O32": [8.16, 7.2, 0.46], "O35": [4.01, 3.73, 4.99], "O36": [1.0, 0.49, 3.84], "O37": [10.2, 8.57, 1.25], "O39": [0.59, 2.01, 1.77], "O44": [8.98, 6.06, 5.37], "O45": [2.29, 11.46, 1.1], "O47": [0.45, 5.39, 5.36], "O48": [2.46, 9.95, 9.93], "O49": [11.39, 2.82, 10.6], "O51": [4.91, 4.36, 2.52], "O52": [2.75, 3.84, 7.14], "O55": [2.18, 3.84, 0.72], "O57": [3.25, 8.78, 3.03], "O59": [7.92, 9.12, 2.35], "O63": [6.52, 5.26, 4.5], "O65": [10.68, 0.62, 8.2], "O70": [0.98, 1.42, 7.35], "Si73": [2.18, 0.43, 6.87], "Si77": [0.26, 10.9, 4.48], "Si78": [1.78, 5.09, 1.7], "Si79": [2.42, -0.08, 11.27], "Si82": [1.08, 2.67, 0.36], "Si95": [4.65, 8.39, 3.81], "Si100": [0.94, 0.52, 2.24], "Si104": [8.6, 8.64, 0.98], "Si106": [7.11, 10.18, 3.26], "Si107": [2.82, 2.95, 5.81], "Be108": [5.43, 5.5, 3.47]}}, {"charge": "−2", "unpaired_electrons": 0, "lowest_of_the_charges_tried_at_fermi_levels": "above 3.77 eV", "formation_energy_in_r2scan_ev": 10.77, "correction_included_in_hse06_ev": 1.85, "bonds_of_the_added_Be": "O at 1.60, O at 1.64, O at 1.64, O at 1.69 Å", "other_minima": [{"uncorrected_energy_over_this_in_hse06_ev": 0.19, "unpaired_electrons": 0}], "unpaired_electrons_tried_in_either_method": [0], "starts": {"HSE06": 3, "r²SCAN": 9}, "largest_force_ev_per_angstrom": 0.01, "relaxed_positions_of_atoms_that_moved_over_0.15_angstrom": {"O51": [4.73, 4.16, 2.44]}}], "notes_on_the_results": {"warnings": ["HSE06 often shares a hole between two O in silica, as at five of our six sites of Al there, where spin resonance finds it on one."]}}